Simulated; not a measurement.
{"material": "amorphous SiO₂/largely crystalline HfO₂ with an oxide layer of 75% V and 25% Sr", "family": "dipole layers between amorphous silica and largely crystalline hafnia", "design": {"dopant": "V", "codopant": "Sr", "share": 25}, "added_cations_1e14_per_cm2": {"Sr": 1.81, "V": 5.44}, "method": "Learned potentials made this structure. NEP89 quenched the two films, and PET-MAD relaxed them, and then, with every mass set to 25 u, melted the middle of the stack at 5000 K, held it at 3200 K for 4.5 ps, cooled it to 1400 K in 9 ps and then to 100 K, and relaxed it. r²SCAN at 500 eV (PAW, Γ point, dipole correction) then relaxed it for up to 12 steps, towards 0.12 eV/Å. Atoms tagged 0 stayed where the potentials put them, and those tagged 2 moved as one body. The undoped stacks' and crystalline oxides' values were calculated beforehand in the DFT code, with the same PAW files. A threshold shift is the vacuum step of a blank, which is the same stack with a layer of HfO₂, less this stack's.", "check_against_measurements": "This method missed its check: for six elements, differences between mean shifts were 0.32 V off, where 0.25 was allowed and predicting no change gives 0.44. That supports a large change's direction, and not its size. The other quantities are unchecked. Measured with Sr alone, in other stacks: the most negative of five caps of unknown dose (Kirsch et al., Applied Physics Letters, 2008), whose shifts were 0.25 to 0.6 V in size (Sivasubramani et al., VLSI Symposium 2007). No measured shift was compared for V.", "limits": "There is no silicon channel, gate metal or fixed charge, and the layer was put at the interface by hand. The potentials have no explicit long-range electrostatics. PET-MAD's energies favour large dipoles more than r²SCAN's do, so it probably exaggerates differences between layers. The slab's free faces can set its gap. The melt's height is fixed by an assumed volume for each oxide, which the added thickness mostly repeats.", "note": "This is one small glass. Its step scatters from glass to glass by 0.6 to 1.2 V, depending on the layer, so only the mean of many is a prediction. A state's shares are as the DFT code divides it among the atoms, and another division would give other shares.", "zero_of_the_shifts": "The blank only adds HfO₂ to HfO₂, which should shift nothing, yet its vacuum step lies 0.26 ± 0.05 V from that of the stack with no layer, for an unknown cause. So the zero of these shifts is unsure by about that much, and those from the blank were mostly more negative than the measured ones.", "threshold_shift_of_all_cells_V": {"mean": -0.378, "standard_error": 0.071, "cells": 126, "mean_from_the_stack_with_no_layer": -0.111}, "r2SCAN": {"vacuum_step_hafnia_less_silica_eV": -1.501, "slab_gap_eV": 2.089, "highest_filled_state_shares": {"Si": 0.02, "O": 0.95, "Hf": 0.01, "V": 0.01, "Sr": 0.01}, "lowest_empty_state_shares": {"Si": 0.0, "O": 0.25, "Hf": 0.03, "V": 0.72, "Sr": 0.0}, "threshold_shift_V": -0.007, "largest_force_left_eV_per_angstrom": 0.107, "dopants": {"Sr": {"effective_coordination_number": 5.77, "oxygen_bond_angstrom": 2.528, "share_of_its_oxygens_on_Si": 0.09, "share_of_its_oxygens_on_Hf": 0.55}, "V": {"effective_coordination_number": 4.02, "oxygen_bond_angstrom": 1.725, "share_of_its_oxygens_on_Si": 0.21, "share_of_its_oxygens_on_Hf": 0.5}}, "Si_O_Si_bridges": 44, "oxygens_on_one_Si": 8, "O_O_bonds": 0}, "structure_from_the_learned_potentials": {"cell_angstrom": [10.5, 10.5, 30.0], "elements": "Si O O O O O O Si O Si O O Si O Si Si O O O O O O O Si O Si Si Si O Si O O Si O Si O O O Si Si O O O O O O Si Si O O O O O O Si Si O O O O O Si Si O O O O Si O Si O Si O Hf Hf O Hf Hf Hf O O Hf Hf O O Hf Hf O Hf O O O O O O O Hf O Hf Hf O O O Hf O O O O O O Hf O O Hf O O O Hf O O O Hf O O O Hf O Hf O O O O O O O Hf Hf O Hf Hf O O O O O V O O O V O O O O O O V V Sr O Sr O O V O O V O O", "tags": "0001010101010001011001101010100111000001011010011110001100101100101111101222212122212212112121222111122122112211111112222221122111212121122121111111111111111111111111111", "positions_angstrom": [[4.192, 7.309, 6.365], [10.113, 2.678, 7.041], [5.676, 0.878, 5.243], [3.942, 4.602, 12.233], [7.445, 2.252, 6.748], [3.552, 7.055, 12.681], [2.158, 2.069, 6.519], [5.541, 0.249, 16.548], [2.629, 6.923, 6.137], [3.678, 3.002, 12.207], [1.363, 6.406, 8.466], [2.069, 6.075, 10.829], [7.486, 5.762, 8.699], [6.693, 7.176, 8.586], [5.198, 10.013, 6.062], [8.408, 0.318, 9.851], [8.448, 8.192, 6.498], [7.617, 5.241, 10.199], [8.754, 5.996, 12.532], [10.499, 6.681, 6.098], [5.989, 3.708, 5.375], [4.874, 2.115, 12.83], [10.365, 7.727, 10.335], [3.377, 1.341, 7.315], [9.921, 8.543, 12.807], [1.363, 6.176, 6.838], [1.029, 1.688, 12.398], [5.959, 2.256, 6.125], [7.808, 8.512, 11.341], [1.162, 3.162, 7.201], [6.44, 9.789, 7.083], [8.445, 3.535, 11.936], [0.712, 6.343, 9.99], [9.61, 10.317, 10.832], [8.837, 1.728, 7.346], [5.156, 6.067, 6.006], [8.263, 9.516, 8.901], [6.666, 4.734, 7.745], [5.213, 7.354, 9.203], [8.633, 2.64, 13.279], [4.788, 8.552, 5.459], [5.802, 10.053, 12.601], [4.612, 6.221, 10.207], [4.737, 2.256, 7.225], [5.354, 0.672, 14.966], [1.644, 3.34, 8.757], [6.424, 5.077, 6.151], [6.448, 9.462, 11.213], [6.977, 0.394, 10.584], [5.326, 1.592, 17.487], [3.506, 2.711, 10.62], [8.926, 6.031, 8.016], [8.643, 1.626, 8.953], [3.774, 10.405, 6.731], [5.867, 0.966, 13.451], [8.8, 4.982, 11.295], [4.245, 7.67, 7.962], [7.83, 5.786, 5.65], [5.406, 8.66, 10.243], [1.404, 4.589, 6.514], [7.265, 7.811, 14.103], [9.462, 8.739, 11.271], [8.938, 6.659, 6.505], [8.978, 0.225, 6.733], [2.589, 1.536, 18.483], [2.813, 1.052, 8.812], [10.2, 5.129, 10.447], [2.235, 2.218, 9.771], [1.06, 1.763, 10.777], [3.558, 5.975, 11.438], [4.262, 9.794, 17.107], [8.029, 9.513, 7.291], [1.352, 0.168, 12.878], [9.57, 1.554, 24.33], [4.322, 9.387, 23.229], [0.823, 7.948, 24.754], [6.071, 1.552, 24.331], [2.252, 10.264, 17.372], [9.57, 6.803, 24.329], [2.779, 9.149, 19.184], [2.572, 8.271, 22.937], [7.82, 9.39, 23.233], [2.571, 6.8, 24.326], [4.275, 9.657, 21.14], [0.818, 5.508, 24.696], [0.821, 4.137, 23.228], [0.765, 2.987, 19.225], [7.816, 5.51, 24.703], [2.515, 0.331, 20.489], [0.75, 9.553, 21.076], [7.822, 2.702, 24.756], [7.946, 7.111, 21.212], [6.071, 3.023, 22.941], [4.315, 6.838, 20.326], [7.822, 7.952, 24.757], [4.32, 7.949, 24.755], [7.819, 4.14, 23.231], [6.225, 9.387, 19.319], [9.713, 5.762, 20.647], [5.966, 0.338, 20.709], [6.0, 4.005, 19.215], [2.571, 3.02, 22.936], [4.319, 2.699, 24.755], [4.612, 8.257, 18.913], [7.816, 0.261, 24.705], [9.559, 0.301, 22.746], [0.969, 1.688, 20.799], [8.688, 5.268, 16.831], [0.823, 2.699, 24.754], [2.566, 0.296, 22.744], [2.606, 5.544, 20.514], [9.254, 7.158, 19.128], [1.748, 8.435, 14.492], [4.292, 2.826, 18.651], [2.572, 3.947, 19.264], [4.89, 7.105, 17.195], [2.886, 6.074, 15.449], [0.821, 9.387, 23.228], [9.57, 8.275, 22.941], [6.066, 0.3, 22.745], [0.818, 0.258, 24.698], [4.321, 4.138, 23.228], [2.568, 5.546, 22.744], [9.492, 1.833, 19.167], [7.455, 1.674, 20.527], [6.071, 6.8, 24.33], [6.065, 5.549, 22.743], [5.968, 5.539, 20.617], [7.395, 1.586, 13.431], [4.387, 1.566, 20.3], [4.321, 0.258, 24.701], [4.164, 4.378, 17.185], [6.072, 8.274, 22.942], [7.848, 9.643, 21.156], [9.558, 5.55, 22.744], [7.909, 3.198, 19.347], [9.677, 0.402, 20.565], [9.57, 3.025, 22.941], [2.571, 1.551, 24.328], [0.509, 8.453, 19.088], [4.32, 5.507, 24.7], [0.826, 4.408, 21.079], [9.649, 4.336, 19.25], [7.823, 4.524, 21.026], [8.771, 3.443, 14.688], [0.883, 9.972, 14.417], [2.247, 2.645, 12.922], [1.138, 6.017, 13.417], [0.973, 6.858, 20.39], [2.328, 6.882, 13.971], [10.1, 1.991, 13.05], [9.475, 7.084, 15.118], [0.744, 0.027, 18.841], [2.646, 6.361, 18.35], [9.081, 9.459, 19.137], [1.068, 8.628, 17.228], [8.794, 7.369, 13.678], [7.832, 8.139, 19.879], [9.092, 0.496, 17.045], [0.11, 3.167, 17.094], [7.404, 7.45, 16.491], [6.927, 9.962, 16.715], [4.323, 4.464, 21.155], [9.103, 3.754, 16.424], [1.685, 0.465, 15.584], [7.952, 2.781, 17.296], [3.603, 5.942, 17.027], [6.61, 7.02, 19.129], [9.835, 10.102, 14.902]]}, "structure_after_r2SCAN": {"cell_angstrom": [10.5, 10.5, 30.0], "elements": "Si O O O O O O Si O Si O O Si O Si Si O O O O O O O Si O Si Si Si O Si O O Si O Si O O O Si Si O O O O O O Si Si O O O O O O Si Si O O O O O Si Si O O O O Si O Si O Si O Hf Hf O Hf Hf Hf O O Hf Hf O O Hf Hf O Hf O O O O O O O Hf O Hf Hf O O O Hf O O O O O O Hf O O Hf O O O Hf O O O Hf O O O Hf O Hf O O O O O O O Hf Hf O Hf Hf O O O O O V O O O V O O O O O O V V Sr O Sr O O V O O V O O", "tags": "0001010101010001011001101010100111000001011010011110001100101100101111101222212122212212112121222111122122112211111112222221122111212121122121111111111111111111111111111", "positions_angstrom": [[4.192, 7.309, 6.365], [10.113, 2.678, 7.041], [5.676, 0.878, 5.243], [4.003, 4.564, 12.198], [7.445, 2.252, 6.748], [3.679, 7.018, 12.633], [2.158, 2.069, 6.519], [5.834, 0.188, 16.515], [2.629, 6.923, 6.137], [3.784, 2.958, 12.18], [1.363, 6.406, 8.466], [2.102, 6.065, 10.829], [7.486, 5.762, 8.699], [6.693, 7.176, 8.586], [5.198, 10.013, 6.062], [8.421, 0.314, 9.849], [8.448, 8.192, 6.498], [7.658, 5.215, 10.192], [8.867, 5.926, 12.486], [10.499, 6.681, 6.098], [5.989, 3.708, 5.375], [5.008, 2.101, 12.799], [10.384, 7.701, 10.312], [3.377, 1.341, 7.315], [9.991, 8.494, 12.762], [1.363, 6.176, 6.838], [1.151, 1.632, 12.397], [5.959, 2.256, 6.125], [7.835, 8.488, 11.33], [1.162, 3.162, 7.201], [6.44, 9.789, 7.083], [8.58, 3.46, 11.885], [0.743, 6.327, 9.982], [9.628, 10.3, 10.819], [8.837, 1.728, 7.346], [5.156, 6.067, 6.006], [8.263, 9.516, 8.901], [6.666, 4.734, 7.745], [5.213, 7.354, 9.203], [8.772, 2.598, 13.247], [4.788, 8.552, 5.459], [5.877, 10.026, 12.619], [4.638, 6.176, 10.161], [4.737, 2.256, 7.225], [5.551, 0.683, 14.969], [1.644, 3.34, 8.757], [6.424, 5.077, 6.151], [6.476, 9.438, 11.211], [6.991, 0.375, 10.584], [5.671, 1.496, 17.513], [3.567, 2.682, 10.597], [8.926, 6.031, 8.016], [8.643, 1.626, 8.953], [3.774, 10.405, 6.731], [6.003, 0.952, 13.432], [8.871, 4.92, 11.243], [4.245, 7.67, 7.962], [7.83, 5.786, 5.65], [5.411, 8.641, 10.261], [1.404, 4.589, 6.514], [7.458, 7.733, 14.128], [9.484, 8.716, 11.245], [8.938, 6.659, 6.505], [8.978, 0.225, 6.733], [2.935, 1.438, 18.429], [2.813, 1.052, 8.812], [10.256, 5.085, 10.39], [2.267, 2.228, 9.765], [1.116, 1.757, 10.787], [3.603, 5.929, 11.399], [4.578, 9.715, 17.075], [8.029, 9.513, 7.291], [1.481, 0.102, 12.841], [9.91, 1.48, 24.256], [4.663, 9.313, 23.155], [1.164, 7.874, 24.679], [6.412, 1.478, 24.256], [2.561, 10.176, 17.316], [9.91, 6.729, 24.254], [3.092, 9.072, 19.14], [2.912, 8.196, 22.862], [8.16, 9.316, 23.158], [2.912, 6.726, 24.252], [4.629, 9.561, 21.048], [1.158, 5.433, 24.621], [1.162, 4.062, 23.153], [1.087, 2.913, 19.141], [8.156, 5.436, 24.628], [2.861, 0.267, 20.419], [1.09, 9.481, 21.004], [8.163, 2.628, 24.682], [8.252, 7.026, 21.167], [6.412, 2.948, 22.866], [4.642, 6.757, 20.284], [8.163, 7.877, 24.682], [4.661, 7.874, 24.68], [8.16, 4.066, 23.156], [6.582, 9.294, 19.256], [10.047, 5.679, 20.583], [6.297, 0.272, 20.633], [6.343, 3.93, 19.152], [2.912, 2.946, 22.861], [4.66, 2.625, 24.68], [4.93, 8.184, 18.891], [8.157, 0.186, 24.63], [9.9, 0.227, 22.671], [1.302, 1.609, 20.72], [8.939, 5.19, 16.817], [1.164, 2.624, 24.68], [2.907, 0.222, 22.67], [2.941, 5.457, 20.447], [9.575, 7.08, 19.096], [1.897, 8.338, 14.438], [4.62, 2.764, 18.621], [2.889, 3.861, 19.191], [5.216, 7.028, 17.174], [3.219, 6.027, 15.41], [1.162, 9.312, 23.154], [9.91, 8.2, 22.867], [6.407, 0.225, 22.67], [1.158, 0.183, 24.623], [4.662, 4.063, 23.153], [2.908, 5.472, 22.669], [9.829, 1.762, 19.104], [7.796, 1.582, 20.45], [6.412, 6.726, 24.255], [6.406, 5.475, 22.668], [6.309, 5.467, 20.548], [7.541, 1.54, 13.388], [4.712, 1.501, 20.278], [4.662, 0.183, 24.626], [4.51, 4.291, 17.13], [6.413, 8.199, 22.867], [8.178, 9.552, 21.088], [9.899, 5.476, 22.669], [8.243, 3.123, 19.28], [10.027, 0.334, 20.493], [9.911, 2.95, 22.867], [2.912, 1.477, 24.253], [0.843, 8.368, 19.042], [4.661, 5.432, 24.625], [1.16, 4.326, 21.009], [9.982, 4.265, 19.183], [8.164, 4.442, 20.956], [8.925, 3.431, 14.637], [1.092, 9.89, 14.393], [2.377, 2.572, 12.922], [1.36, 5.86, 13.463], [1.31, 6.773, 20.336], [2.528, 6.787, 13.966], [10.231, 1.922, 13.07], [9.705, 6.966, 15.06], [1.056, -0.049, 18.76], [2.987, 6.268, 18.306], [9.412, 9.38, 19.084], [1.404, 8.521, 17.185], [8.961, 7.272, 13.652], [8.155, 8.075, 19.84], [9.379, 0.423, 17.007], [0.386, 3.101, 16.996], [7.697, 7.376, 16.494], [7.229, 9.915, 16.621], [4.661, 4.377, 21.073], [9.371, 3.698, 16.358], [1.921, 0.374, 15.547], [8.256, 2.691, 17.241], [3.943, 5.858, 16.982], [6.935, 6.928, 19.086], [10.048, 9.998, 14.885]]}, "run_times": ["melt and quench of 2 cells with the learned potential PET-MAD, 64 runs (169 atoms): 2,301 to 7,429 s each on 4 vCPUs (AMD EPYC, Intel Xeon).", "r²SCAN relaxation, 128 runs (169 atoms): 111 to 795 s each on 16 vCPUs (AMD EPYC, Intel Xeon).", "HSE06 single point, 4 runs (169 atoms): 723 to 1,147 s each on 16 vCPUs (AMD EPYC, Intel Xeon)."]}